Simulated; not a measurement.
{"formula": "K2SiO3", "space_group": "P2_1/c", "property": "relaxed structure and formation energy", "method": {"name": "r²SCAN", "program": "dft", "known_error": "On oxides and halides in our tests, it missed measured formation enthalpies by 0.07 eV per atom and volumes by 1% on average. Its competing phases and elements may have used any of our builds. Put on one zero, their energies agreed within 0.13 meV per atom in nine of ten, but about one magnetic run in fifty ended in another state."}, "notes": ["A learned potential took the relaxation's first steps, and DFT finished it. No distortion of lower symmetry was looked for, except any that an order of spins or orbitals brings, so the crystal may be unstable against one.", "The hull is built from a list of measured and predicted phases of these elements, in the same method. Most of those were relaxed by a learned potential and then loosely by DFT, which in a few left the potential's cell as it was.", "A label such as K1 counts that element's sites, in the structure's order.", "The formation energy is relative to bcc K, diamond Si and O₂ molecules.", "The gap in r²SCAN is typically 20 to 30% too narrow, by our tests."], "values": {"formation_energy_eV_per_atom": -2.532, "energy_above_hull_meV_per_atom": 5, "cohesive_energy_eV_per_atom": 5.01, "band_gap_eV": 4.53, "gap_is_direct": true, "least_direct_gap_eV": 4.53, "density_g_per_cm3": 2.56, "volume_Å3_per_atom": 16.69, "magnetic_order": "none", "dimensions_of_bonding": 3, "is_polar": false, "nearest_neighbours_Å": {"Si–O": 1.59, "K–O": 2.57}, "neighbours": {"K1": "6 O at 2.69 to 2.92 Å", "K2": "6 O (5 at 2.70 to 2.80 and 1 at 3.22 Å)", "K3": "6 O at 2.63 to 2.94 Å [2 more O at 3.45 to 3.55 Å]", "K4": "5 O at 2.57 to 2.85 Å [1 more O at 3.49 Å]", "K5": "6 O at 2.58 to 2.79 Å [1 more O at 3.43 Å]", "K6": "8 O at 2.73 to 3.60 Å, 2 K at 3.35 and 3.44 Å and 1 Si at 3.52 Å [1 more O at 4.13 Å]", "Si1, Si2 and Si3": "4 O at 1.59 to 1.68 Å [SiO₄ tetrahedron, angles 103 to 118°]", "O1, O5 and O6": "1 Si at 1.60 to 1.61 Å and 5 K at 2.58 to 3.22 Å", "O2": "1 Si at 1.61 Å and 5 K at 2.72 to 2.77 Å", "O3": "2 Si at 1.68 Å (133° apart) and 5 K (2 at 2.85 to 2.92 and 3 at 3.49 to 3.60 Å)", "O4": "1 Si at 1.60 Å and 6 K (4 at 2.74 to 2.88 and 2 at 3.33 to 3.43 Å)", "O7 and O9": "2 Si at 1.68 Å (130 to 132° apart) and 2 K at 2.63 to 2.80 Å", "O8": "1 Si at 1.59 Å and 4 K at 2.57 to 3.18 Å"}, "shortest_distances_of_other_pairs_Å": {"Si–Si": 3.04, "K–Si": 3.23}, "lowest_mixture_of_other_formulas": [{"formula": "K6Si2O7", "space_group": "P2_1/c", "share_of_atoms": 0.625, "formation_energy_eV_per_atom": -2.369, "structure_is_from": "the Materials Project"}, {"formula": "K2Si2O5", "space_group": "P2_1/c", "share_of_atoms": 0.375, "formation_energy_eV_per_atom": -2.738, "structure_is_by_analogy": true}], "energy_above_that_mixture_meV_per_atom": -25}, "measured": ["Measured at an unlisted temperature: a = 6.270 Å, b = 12.808 Å, c = 15.788 Å and β = 107.47° (Revue de Chimie Minerale 18, 593, 1981; COD 1530995). The relaxed volume is 0.6% smaller. In the measured cell, the relaxed fractional coordinates put every atom within 0.08 Å of its measured place.", "The measured melting point is 1249 K (quoted by Woitke et al., arXiv:1712.01010, 2017).", "Measured on K2SiO3 (orthorhombic): density 2.417 g/cm³.", "Measured on K2SiO3 (phase not stated): formation enthalpy -2.6922 eV/atom (298 K, crystalline, from the elements).", "Measured on K2SiO3 (phase not stated): formation enthalpy -1548.1 kJ/mol (single crystal, 298.15 K, HF solution calorimetry).", "Measured on K2SiO3 (phase not stated): formation enthalpy -365.9 kcal/mol (298 K).", "Measured: volume 16.80 Å³/atom (diffraction)."], "structure": {"cell": {"a": 6.264, "b": 12.772, "c": 15.737, "beta": 107.32}, "sites": [["K", "4e", 0.022, 0.1144, 0.4186], ["K", "4e", 0.1102, 0.1177, 0.8604], ["K", "4e", 0.1147, 0.6978, 0.3007], ["K", "4e", 0.2723, 0.5846, 0.5284], ["K", "4e", 0.3442, 0.5048, 0.7795], ["K", "4e", 0.4232, 0.6428, 0.9978], ["Si", "4e", 0.1724, 0.1187, 0.6359], ["Si", "4e", 0.2728, 0.1515, 0.102], ["Si", "4e", 0.4688, 0.2461, 0.2863], ["O", "4e", 0.0628, 0.5848, 0.8519], ["O", "4e", 0.101, 0.063, 0.114], ["O", "4e", 0.1317, 0.235, 0.5837], ["O", "4e", 0.2771, 0.7312, 0.6573], ["O", "4e", 0.2851, 0.0399, 0.5824], ["O", "4e", 0.3066, 0.1958, 0.3373], ["O", "4e", 0.3501, 0.143, 0.7371], ["O", "4e", 0.3932, 0.1306, 0.0276], ["O", "4e", 0.47, 0.17, 0.1997]], "relaxed_in": "r²SCAN", "before_relaxation": {"source": "a measured one from the Crystallography Open Database", "space_group": "P2_1/c", "cell": {"a": 6.27, "b": 12.808, "c": 15.788, "beta": 107.47}, "sites": [["K", "4e", 0.0203, 0.1136, 0.4194], ["K", "4e", 0.1092, 0.1185, 0.8619], ["K", "4e", 0.1189, 0.6938, 0.3005], ["K", "4e", 0.2738, 0.5856, 0.5283], ["K", "4e", 0.3442, 0.5062, 0.7802], ["K", "4e", 0.4253, 0.645, 0.9961], ["Si", "4e", 0.1718, 0.1206, 0.6372], ["Si", "4e", 0.2729, 0.1506, 0.1034], ["Si", "4e", 0.467, 0.245, 0.2875], ["O", "4e", 0.0604, 0.5869, 0.8501], ["O", "4e", 0.1018, 0.0627, 0.1131], ["O", "4e", 0.1327, 0.2363, 0.5846], ["O", "4e", 0.28, 0.7324, 0.655], ["O", "4e", 0.2825, 0.0426, 0.5838], ["O", "4e", 0.3049, 0.1966, 0.3375], ["O", "4e", 0.3492, 0.1441, 0.7373], ["O", "4e", 0.3991, 0.1306, 0.0325], ["O", "4e", 0.4681, 0.1689, 0.2026]]}}, "notes_on_the_results": {"notes": ["Its formula gives only the ratio of its atoms. Judged by their distances, some form Si3O9 groups.", "Through its 4 O, each Si shares corners with 2 Si (Si–O–Si 130 to 133°). That count leaves out K.", "The crystal lies 5 meV per atom above another structure of this formula, one built by analogy with a form of K₂CoO₃, in space group Cmce. That structure has a formation energy of −2.538 eV per atom and 15.7 Å³ per atom, and is listed with 24 atoms in its primitive cell. On its own mesh of k-points, that structure's gap is 5.0 eV in r²SCAN.", "The K₂Si₂O₅ in the mixture lies 4 meV per atom below a measured form, which is in space group Cc (COD 2003026).", "The relaxed crystal is itself among the listed phases, one from the Materials Project, and the Materials Project or the COD lists a sample in its space group.", "No moments survive from a start with parallel spins.", "The band gap is direct, at Γ. The valence bands are as high at the zone-boundary point k = (0, 0.5, 0.5), to within 0.01 eV. Here k is in the reciprocal axes of the conventional cell."]}, "run_times": {"relaxation_and_ground_state": ["The learned potential PET-MAD, first guess at the structure, which DFT may not use (72 atoms): 20 s on 4 vCPUs (AMD EPYC).", "r²SCAN single point, 2 runs (72 atoms): 61 s (45 k-points) and 68 s (8 k-points, spin-polarised) on 16 vCPUs.", "r²SCAN relaxation (72 atoms, 8 k-points, 5 steps): 34 s on 16 vCPUs (Intel Xeon).", "r²SCAN single point with band energies, 2 runs (72 atoms, 8 k-points): 55 s (bands at 20 k-points) and 86 s (bands at 37 k-points) on 16 vCPUs.", "Together these used 82 vCPU-minutes."]}}